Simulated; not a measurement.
{"formula": "Zn3PI3", "space_group": "Pm", "property": "spin–orbit splittings at the band edges", "method": {"name": "r²SCAN with spin–orbit coupling", "program": "dft", "known_error": "In our tests on 11 semiconductors with no atom heavier than tellurium, r²SCAN's split-off energies were typically 5% under the measured ones (in Carrier and Wei, arXiv:cond-mat/0403409), while its gaps are usually too narrow, and its spin splittings have had only one test against measurement (Sakano et al., arXiv:1205.3005)."}, "notes": ["The bands, and so the gap, were made self-consistent with spin–orbit coupling, with no atom moved.", "Coordinates of k are in the reciprocal axes of the conventional cell.", "The remaining notes are on the crystal's structure and ground state.", "The gap in r²SCAN+rVV10 is typically 20 to 30% too narrow, by our tests.", "With spin–orbit coupling a gap in r²SCAN+rVV10 is usually too narrow, so it needn't be nearer the real one than the gap without."], "caution": "Some of these results are doubtful; see the notes after them.", "structure": {"cell": {"a": 6.858, "b": 4.112, "c": 7.256, "beta": 90.15}, "sites": [["Zn", "1a", 0, 0, 0], ["Zn", "1a", 0.4563, 0, 0.7357], ["Zn", "1b", 0.0295, 0.5, 0.5956], ["P", "1a", 0.1235, 0, 0.7078], ["I", "1a", 0.6235, 0, 0.0592], ["I", "1b", 0.1303, 0.5, 0.2142], ["I", "1b", 0.6257, 0.5, 0.547]], "relaxed_in": "r²SCAN+rVV10", "starting_structure": "a calculated one, made by putting other elements into a structure from the Materials Project or the Crystallography Open Database and relaxing it with the learned potential PET-OMat"}, "values": {"r²SCAN_gap_without_the_coupling_eV": 2.57, "r²SCAN_gap_with_the_coupling_eV": 2.41, "valence_top_at": "near k = (0, 0.01, 0)", "conduction_bottom_at": "Γ", "valence_spin_splitting_meV": 12, "valence_spin_splitting_coefficient_α_eV_Å": 0.36, "conduction_spin_splitting_meV": 0, "conduction_spin_splitting_coefficient_α_eV_Å": 0.22}, "ground_state": {"method": "r²SCAN+rVV10", "program": "dft", "energy_above_hull_meV_per_atom": 0, "magnetic_order": "none"}, "notes_on_the_results": {"notes": ["Without the coupling, the valence edge at Γ has three levels within 270 meV. With it, the second pair of levels there lies 101 meV lower than the first, and the third 380 meV lower. The closest fit to one threefold level has a split-off energy of 219 meV. That doesn't count as a value, since without the coupling another level lies only 121 meV beyond them, and may be among those pairs.", "Without the coupling, the conduction edge isn't a threefold level that lies clear of the other bands, so it gets no split-off energy.", "Spins at the valence edge: the band's two branches lie 12 meV apart. The edge lies 0.016 Å⁻¹ from Γ, where time reversal makes them meet, and 2.5 meV higher than the band there. Near Γ they part by 2αk, with a linear coefficient α of 0.36 eV Å along [0 1 0] and next to nothing across it. The spins keep mostly to one axis, roughly along [3 0 −1]. Their component along it makes up 100% of their squared length, with each direction of k weighted by its splitting squared. Rashba's pattern makes up 50% of the spins' squared length, with the same weights.", "Spins at the conduction edge: the band's two branches lie within 1 meV of each other. Near Γ they part by 2αk, with a linear coefficient α of 0.22 eV Å across [3 0 1] and next to nothing along it. The spins circle round the point at right angles to k, in Rashba's pattern. Their component along any one axis makes up at most 51% of their squared length, with each direction of k weighted by its splitting squared. Rashba's pattern makes up 100% of the spins' squared length, with the same weights."]}, "run_times": {"this_property": ["r²SCAN single point, 2 runs (7 atoms): 13 s (48 k-points) and 22 s (180 k-points) on 4 vCPUs (Intel Xeon).", "r²SCAN single point with band energies, 2 runs (7 atoms, 48 k-points): 9 s (bands at 5 k-points) and 27 s (bands at 100 k-points) on 4 vCPUs.", "r²SCAN+SOC single point with band energies (7 atoms, 48 k-points, with a search for the band edges over many further k-points): 31 s on 16 vCPUs (AMD EPYC).", "Together these used 13 vCPU-minutes."]}}